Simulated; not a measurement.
{"step": "CHCHCCHCHCHC* → CCHCHCHC* + C2H2*", "face": "Pt(111)", "about": "Part of a network of reactions for the thermal atomic layer deposition of Pt on itself. The slab was cut from the crystal at rev-vdW-DF2's lattice (a = 3.954 Å), and is 6.8 Å thick, with its lowest 50% of atoms held. In rev-vdW-DF2's tests of this slab with Cl, CO and an adatom, a finer k-mesh than the energies' moved an energy of adsorption by up to 0.02 eV (1.5%), a wider cell (where the site was the same) by 0.03 eV (1.7%), and more held layers by 0.04 eV (2.7%), where the percentages are of those energies' mean size.", "method": "Plane-wave PAW DFT in our DFT code. rev-vdW-DF2 made the structures and vibrations, from starts that learned potentials proposed, and r²SCAN+rVV10, optB88-vdW and RPBE are single points on those structures. optB88-vdW is close kin to rev-vdW-DF2, so their agreement shows little, and RPBE has no dispersion, so it binds large fragments too weakly. A star marks what is adsorbed. Each fragment is alone in its cell on a clean face, where a film that grows is crowded and rough. Energies are electronic, with no zero-point energy unless they say so. The slab is Pt76, with its lowest 38 atoms held, in a cell of 1.29 nm² by 25 Å, with a dipole correction. Its k-mesh is 2×2 shifted for structures and 3×3 shifted for energies, which are extrapolated from a Gaussian smearing of 0.2 eV. Each energy had a search for lower electronic states. rev-vdW-DF2's also tested for a magnet, and the other methods have spin only where it found one. Wavenumbers are with the slab held still, so by the reduced mass the stretch of a bond to one of its atoms is too low, by up to about half where that atom is much the lighter. Reactants and products are each at their lowest found, and apart, from runs that aren't among those timed here. Atoms count as bonded within 1.22 times the sum of their covalent radii plus 0.1 Å, and hollows of different stacking aren't told apart.", "search": "The learned potential PET-MAD began 18 scans and 40 guesses with the bonds half made, and refined the lowest, which it also tried at 24 other places. Another learned potential climbed from 32 copies of the lowest tops. DFT tried 3 of the lowest paths, and a lower one may exist. Moves between sites and conformers are taken to be faster than the step. One calculator jumped between all these structures, which is the likely cause of any warning on its trajectory's energy.", "known_errors": ["Against 15 barriers of small molecules on Ru, Rh, Ir and NiAl, derived from measurements (three are those of functionals that match molecular beams, one of them RPBE), the mean absolute error was 0.41 eV (46% of the mean size) in rev-vdW-DF2, 0.50 (55%) in r²SCAN+rVV10, 0.35 (39%) in optB88-vdW and 0.16 (18%) in RPBE. On average rev-vdW-DF2 put the 7 from the gas 0.56 eV (77%) too low, the 5 splittings on the surface 0.29 eV (31%) too low and the 3 recombinations 0.28 eV (22%) too high. In rev-vdW-DF2, 29 differences between them of over 0.2 eV (0.87 on average) were 58% off, and 86% had the right sign. So rev-vdW-DF2 missed our pass mark (0.2 eV and 25%, with differences under 50% off and 85% right in sign). RPBE met it. Trends between faces are barely tested. No measured case had a halogen, a precursor or a large ligand, or was on Mo or a silicide.", "A random 162 steps were searched again on PET-MAD alone, about three times as hard and from another seed. In rev-vdW-DF2 its top was over 0.1 eV lower (about 14% of a typical barrier) in 24, and that much higher in 11. Only 10 of the lower ones were converged saddles that lead to the products, and those were at most 0.5 eV lower.", "As a test of the program alone, VASP made r²SCAN+rVV10 single points on the same structures for 1099 steps of smaller fragments without spin. Its barriers differed from our DFT code's by a mean 0.004 eV (0.6% of their mean size), and by at most 0.03."], "outcome": "The top is a saddle that was converged on DFT's forces, with a negative curvature along its mode. DFT relaxations from its two sides gave the structures before and after it. Those could stop at 0.05 eV/Å, so either may be a shelf and no true minimum.", "top_above_the_reactants_eV": {"rev-vdW-DF2": 1.36, "r²SCAN+rVV10": 1.47, "optB88-vdW": 1.31, "RPBE": 1.25, "range": "0.22 eV, 16% of their mean size (0.16 eV without RPBE)"}, "reaction_energy_eV": {"rev-vdW-DF2": -0.02, "r²SCAN+rVV10": 0.06, "optB88-vdW": -0.13, "RPBE": -0.35, "range": "0.41 eV, 293% of their mean size (0.19 eV without RPBE)", "signs": "differ"}, "rates": {"about": "By transition-state theory, at kT/h over the highest in free energy of the top and the two sides, with no tunnelling, diffusion or count of equivalent paths. Where two fragments meet, a constant is per site, and is to be multiplied by both coverages. The adsorbate's atoms vibrate harmonically on a rigid slab, with imaginary modes and those under 50 cm⁻¹ raised to that, which understates the entropy of what is loosely bound.", "°C": [200, 300, 400], "forward": {"rev-vdW-DF2_zero_point_change_to_the_top_eV": -0.1, "rev-vdW-DF2_prefactor_over_the_top_at_300_°C_per_s": "4.8e+13", "log10_rate_constant_per_s": {"rev-vdW-DF2": [0.2, 2.6, 4.3], "r²SCAN+rVV10": [-1.1, 1.6, 3.5], "optB88-vdW": [0.7, 3.1, 4.7], "RPBE": [1.3, 3.5, 5.1], "range": [2.4, 1.9, 1.6], "range_without_RPBE": [1.8, 1.5, 1.2]}}, "backward": {"rev-vdW-DF2_zero_point_change_to_the_top_eV": -0.02, "rev-vdW-DF2_prefactor_over_the_top_at_300_°C_per_s": "5.4e+12", "log10_rate_constant_per_s": {"rev-vdW-DF2": [-1.7, 0.8, 2.6], "r²SCAN+rVV10": [-2.1, 0.5, 2.3], "optB88-vdW": [-2.3, 0.3, 2.2], "RPBE": [-4.1, -1.1, 1.0], "range": [2.4, 1.9, 1.6], "range_without_RPBE": [0.6, 0.5, 0.4]}}}, "in_rev-vdW-DF2": {"apart": {"CHCHCCHCHCHC*": "C to 3 Pt; C to 1 Pt (×4); C to 2 Pt (×2)", "C2H2*": "C to 2 Pt (×2)", "CCHCHCHC*": "C to 3 Pt (×2)"}, "along_the_path": {"before": {"eV_against_the_top_on_the_structures_mesh": -1.34, "parting_C8–C9_Å": 1.44, "bonded": "C to 3 Pt; C to 1 Pt (×4); C to 2 Pt (×2)"}, "top": {"eV_against_the_top_on_the_structures_mesh": 0.0, "parting_C8–C9_Å": 2.05, "bonded": "C to 3 Pt (×2); C to 1 Pt (×3); C to 2 Pt"}, "after": {"eV_against_the_top_on_the_structures_mesh": -1.02, "parting_C8–C9_Å": 2.99, "bonded": "C to 3 Pt (×2); C to 2 Pt (×2)"}}, "at_the_top": {"bonds_to_the_slab_Å": {"C1–Pt(s)": [1.97, 2.0, 2.1], "C2–Pt(s)": [2.42], "C6–Pt(s)": [2.37], "C8–Pt(s)": [1.99, 2.05, 2.28], "C9–Pt(s)": [2.04], "C11–Pt(s)": [2.03, 2.22]}, "own_bonds_Å": {"C1–C2": 1.42, "C2–C4": 1.41, "C4–C6": 1.42, "C6–C8": 1.43, "C9–C11": 1.39}, "bader_charge_e": -0.38, "bader_charges_e": {"C1": -0.24, "C2": -0.01, "C4": 0.01, "C6": -0.02, "C8": -0.23, "C9": -0.1, "C11": -0.14}, "work_function_eV": {"clean": 5.95, "with_it": 4.84}, "d_band_centre_of_the_bonded_atoms_when_clean_eV": -2.18, "largest_move_of_a_slab_atom_Å": 0.21, "wavenumbers_cm-1": "503i 95 190 205 250 271 337 348 388 436 487 493 557 607 646 706 724 811 836 852 906 971 1003 1115 1136 1181 1196 1235 1322 1409 1417 3009 3045 3052 3062 3086", "structure_Å": "C1 0.00 0.00 1.16; C2 -0.36 0.79 2.29; H3 -1.26 0.52 2.85; C4 0.43 1.85 2.78; H5 0.02 2.43 3.61; C6 1.68 2.28 2.26; H7 2.20 3.08 2.80; C8 2.40 1.56 1.26; C9 4.35 1.29 1.86; H10 4.48 1.91 2.75; C11 4.94 0.05 1.67; H12 5.41 -0.50 2.49; Pt(s) -0.71 -1.52 0.14; Pt(s) -1.08 1.43 0.06; Pt(s) 1.69 0.12 0.10; Pt(s) 1.23 3.13 0.09; Pt(s) 3.95 2.07 0.02; Pt(s) 4.24 -1.01 0.08; Pt(s) 6.43 0.76 0.18"}}, "run_times": ["a search for a fragment's poses with the learned potential PET-MAD (88 atoms): 591 s on 16 vCPUs (AMD EPYC).", "a search for a step's saddles with the learned potential PET-MAD (88 atoms): 698 s on 16 vCPUs (Intel Xeon).", "rev-vdW-DF2 search for a saddle and its ends in our DFT code, with the learned potential PET-MAD choosing the steps, 2 runs (88 atoms): 835 to 1,063 s each on 16 vCPUs (AMD EPYC).", "rev-vdW-DF2 relaxation of a slab in our DFT code (76 atoms): 85 s on 16 vCPUs (Intel Xeon).", "rev-vdW-DF2 single point on a slab in our DFT code, with a search for lower electronic states, 3 runs (76 to 88 atoms): 26 to 979 s each on 16 vCPUs (AMD EPYC, Intel Xeon).", "r²SCAN+rVV10 single point on a slab in our DFT code, with a search for lower electronic states, 2 runs (76 to 88 atoms): 201 to 273 s each on 16 vCPUs (AMD EPYC).", "optB88-vdW single point on a slab in our DFT code, with a search for lower electronic states, 2 runs (76 to 88 atoms): 106 to 118 s each on 16 vCPUs (AMD EPYC, Intel Xeon).", "RPBE single point on a slab in our DFT code, with a search for lower electronic states, 2 runs (76 to 88 atoms): 88 to 113 s each on 16 vCPUs (Intel Xeon).", "searches for saddles and their ends with a learned potential, and not DFT (88 atoms): 19 s on one shared H100.", "rev-vdW-DF2 force constants of an adsorbate by finite differences in our DFT code, 2 runs (88 atoms): 1,175 to 1,668 s each on 16 vCPUs (Intel Xeon)."]}